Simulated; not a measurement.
{"material": "amorphous Si₅₃Mg₄₇ oxide", "nominal_atomic_percent": {"Mg": 18.58, "O": 60.47, "Si": 20.95}, "how_its_cells_were_made": "The learned potential PET-MAD-S 1.6 cooled 6 melts of about 100 atoms (starting temperature 3400 to 4000 K) at 75 to 88 K/ps, with its pressure corrected to DFT's, to 45% of their starting temperature, and then to 300 K in a few ps. VASP, in r²SCAN+rVV10 without spin, then relaxed each glass's atoms and volume at 0 K. Springs kept the hot anions from pairing. So fast a quench leaves more disorder than a real glass has, and the composition may really crystallise or unmix.", "cell": "Number 6 of 6. One cell's values scatter about the glass's.", "atoms_in_the_cell": {"Mg": 19, "O": 61, "Si": 21}, "structure": {"method": "A learned potential's quench, last relaxed in r²SCAN+rVV10 by our DFT code.", "cubic_cell_side_angstrom": 10.64, "positions_angstrom": {"Mg": [[5.8, 10.29, 10.5], [8.1, 2.58, 10.48], [0.03, 3.32, 4.32], [3.2, 9.25, 10.11], [3.3, 7.62, 5.01], [4.17, 5.41, 8.08], [8.34, 4.3, 2.45], [0.39, 8.22, 1.19], [2.86, 10.55, 5.18], [9.93, 3.32, 7.28], [7.97, 5.35, 8.31], [4.44, 5.86, 2.49], [2.56, 2.4, 6.94], [5.45, 7.6, 0.61], [0.12, 6.85, 8.58], [1.17, 0.28, 2.52], [7.66, 9.69, 6.51], [1.95, 1.31, 10.07], [1.54, 5.57, 2.79]], "O": [[6.26, 8.42, 7.18], [9.41, 5.15, 3.81], [10.0, 7.3, 5.32], [3.72, 7.34, 9.98], [7.42, 10.31, 1.52], [2.47, 5.19, 9.33], [1.77, 10.17, 9.22], [6.18, 5.82, 7.71], [3.0, 10.45, 3.24], [9.2, 8.79, 0.04], [9.09, 2.38, 5.43], [3.61, 7.82, 3.1], [4.6, 9.37, 1.15], [0.46, 8.73, 7.42], [5.87, 1.39, 3.0], [6.43, 2.64, 6.16], [3.83, 1.29, 10.42], [0.92, 3.73, 2.71], [6.6, 9.47, 3.92], [2.09, 9.21, 1.25], [7.54, 4.48, 10.04], [6.72, 8.48, 10.1], [8.63, 2.21, 8.51], [6.39, 1.46, 9.99], [4.68, 4.0, 3.17], [4.65, 9.81, 8.84], [8.76, 7.21, 8.63], [3.96, 1.61, 5.59], [6.64, 7.04, 5.14], [5.45, 5.7, 0.7], [0.21, 7.0, 2.71], [4.0, 9.3, 6.15], [6.03, 7.16, 2.55], [10.14, 9.94, 2.03], [4.28, 6.72, 6.43], [2.76, 5.86, 1.35], [5.0, 3.69, 9.87], [1.53, 2.72, 8.69], [7.21, 3.56, 3.96], [10.4, 0.55, 8.12], [4.57, 2.08, 7.98], [8.29, 0.88, 3.57], [1.66, 8.68, 5.08], [9.22, 10.31, 5.69], [8.21, 9.91, 8.49], [8.43, 7.65, 3.33], [2.29, 5.72, 4.58], [8.33, 4.43, 6.56], [1.81, 0.5, 6.71], [6.0, 0.21, 6.78], [1.04, 7.11, 10.29], [0.81, 3.86, 5.98], [3.08, 4.35, 6.86], [9.35, 3.04, 1.4], [0.24, 1.25, 4.07], [10.51, 4.82, 8.52], [0.99, 1.61, 1.08], [9.07, 0.7, 10.5], [1.3, 6.48, 6.8], [6.63, 3.46, 1.5], [0.76, 4.07, 0.2]], "Si": [[6.12, 4.42, 0.17], [8.99, 10.14, 0.98], [5.89, 3.05, 2.98], [9.02, 0.69, 8.84], [4.94, 2.07, 9.59], [1.92, 5.08, 6.02], [5.02, 9.56, 7.32], [1.04, 10.26, 7.8], [0.34, 3.05, 1.38], [6.86, 7.81, 3.71], [9.69, 6.75, 3.8], [6.97, 0.17, 3.04], [0.71, 7.87, 6.02], [7.71, 3.36, 5.55], [1.15, 4.17, 9.29], [2.51, 6.41, 10.51], [5.85, 6.91, 6.58], [8.15, 8.47, 9.42], [5.22, 1.66, 6.54], [9.46, 0.86, 4.7], [3.38, 9.2, 2.28]]}}, "density": {"method": "The volume that VASP's r²SCAN+rVV10 gave after the learned potential's quench.", "known_error": "It was 4% from the measured density (root mean square) in 45 oxide glasses and dense films.", "g_per_cm3": 2.8}, "thermal_conductivity": {"method": "Calculated by the harmonic theory of Allen and Feldman, in r²SCAN+rVV10 without spin, by our plane-wave PAW DFT code. That relaxed the cell's atoms again at its volume, to 0.003 eV/Å, and found its force constants by perturbation theory, at 500 eV and Γ. They were interpolated to 4×4×4 wavevectors, with the long-ranged forces of the Born charges. A mode's diffusivity sums its couplings to the others by the heat flux, and we gave that sum's delta function a Gaussian's standard deviation of 1.4 meV, which is four spacings of the lower half of the modes. The modes have Bose–Einstein statistics, and the structure is frozen at every temperature. Anharmonicity, the long free paths of sound waves, any electrons' heat and a film's interfaces are left out.", "known_error": "It usually reads low, and it failed its check on films. For about 55 bulk oxide glasses at room temperature, it gave a median 0.8 of the measured value, and 0.65 to 1.1 for eight in ten. About a quarter of those were measured as diffusivities, which we multiplied by our own heat capacities. For 19 oxide and nitride films the median was 0.8 too, but that range was 0.5 to 1.6, and it predicted the changes between one laboratory's films no better than assuming none. In–Zn and In–Ga–Zn oxides read 0.45 to 0.75, and no oxide of Hf or Zr could be checked. Other temperatures are nearly unchecked, and the cold values can be much lower still, as Si₃N₄'s was at 100 K.", "at_300_k_w_per_m_k": 1.09, "along_x_y_and_z_at_300_k_w_per_m_k": [1.01, 1.16, 1.11], "by_temperature_w_per_m_k": {"100 K": 0.505, "150 K": 0.739, "200 K": 0.901, "250 K": 1.01, "300 K": 1.09, "400 K": 1.19, "500 K": 1.25, "600 K": 1.29}}, "dielectric_response": {"method": "Perturbation theory in r²SCAN+rVV10 by our DFT code, on a shifted 2×2×2 mesh, with the ions' part from the harmonic modes at Γ. One soft mode can dominate that part in a cell.", "known_error": "These weren't themselves checked against measurements. In 356 oxide cells both constants were a median 2% above those of a method in VASP, whose static constant erred by about 25% against measured oxides. That one was 1.6 to 1.8 times too high for five of nine films with much La or Zr, and only 0.4 to 0.6 of the four highest measured constants, those of Nb₂O₅, SrTa₂O₆, LaLuO₃ and a bismuth borate.", "electronic_dielectric_constant": 2.56, "static_dielectric_constant": 7.12, "mean_born_charges_e": {"Mg": 2.05, "O": -1.69, "Si": 3.06}}, "run_times": ["r²SCAN+rVV10 relaxation, perturbation theory with a field and Allen–Feldman sums in our DFT code (101 atoms): 437 s on 16 vCPUs (AMD EPYC)."]}